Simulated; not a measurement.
{"formula": "BaWO4", "space_group": "I4_1/a", "property": "how the gap and the moments change with volume and pressure", "method": {"name": "a calculation under pressure, starting from the crystal as relaxed in AM05", "program": "VASP 6.6.1", "run_in": "AM05", "as_run": ["VASP calculated the response to pressure, in AM05."], "in_general": "The crystal is held at 2% less and more volume, or 1% if its gap is narrow, with its shape and atoms relaxed, in the ground state's own method and magnetic order. The gap is that method's own, and not a hybrid's. No slope counts where the two sides differ widely, as when another band edge or spin state takes over. Our DFT code or VASP gives each cell's forces, stress, moments and levels. Our DFT code relaxes the atoms, and our own scripts do so for VASP, whose stress they correct for its cutoff. They also choose the cells and take differences."}, "values": {"gap's_slope_with_the_logarithm_of_the_volume_in_eV": 0.29, "gap's_slope_with_pressure_in_meV_per_GPa": -5.1, "least_direct_gap's_slope_with_the_logarithm_of_the_volume_in_eV": -0.18, "growth_of_the_moments_for_1%_more_volume_in_%": null, "bulk_modulus_under_hydrostatic_pressure_in_GPa": 57}, "structure": {"origin_choice": 2, "cell": {"a": 5.636, "c": 12.684}, "sites": [["Ba", "4a", 0, 0.25, 0.125], ["W", "4b", 0, 0.25, 0.625], ["O", "16f", 0.1247, 0.0183, 0.7036]], "relaxed_in": "AM05", "starting_structure": "a calculated one from the Materials Project"}, "notes_on_the_results": {"notes": ["VASP calculated the response to pressure, in AM05.", "Under pressure: with 2% less and more volume (steps of 0.02 in ln V), and the shape and atoms relaxed, the pressure changes by +1.20 and −1.09 GPa, which is a bulk modulus of 57.2 GPa. Each 1% of volume changes a by 0.28% and c by 0.44%.", "The AM05 gap changes by −6 meV when squeezed and by +6 meV when stretched, so dE/d ln V is 0.29 eV and dE/dP is −5.1 meV per GPa.", "The least direct gap changes by +4 meV when squeezed and by −3 meV when stretched, so its dE/d ln V is −0.18 eV and its dE/dP is 3.1 meV per GPa."]}, "run_times": {"this_calculation": ["The learned potential PET-OMat, finite-difference Hessian to precondition DFT's relaxation, 5 runs (12 atoms): 9 to 11 s each on 4 vCPUs (AMD EPYC), summing to 52 s.", "VASP, AM05 relaxation in a fixed cell, 5 runs (12 atoms, 200 k-points): from 3.4 min (2 steps) to 5.2 min (4 steps) on 16 vCPUs, summing to 22 min.", "VASP, AM05 single point with band energies, 3 runs (12 atoms, 4×4×4 k-mesh, bands at 44 k-points): 4.0 to 4.6 min each on 16 vCPUs (AMD EPYC), summing to 13 min.", "Together these used 9.5 vCPU-hours."]}}